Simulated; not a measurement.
{"formula": "CrF3", "space_group": "R-3c", "property": "relaxed structure and ground state", "method": {"name": "LAK", "program": "VASP 6.6.1", "in_general": "The crystal is relaxed with density functional theory in VASP, a plane-wave PAW code, using LAK, a meta-GGA functional, with spin. DFT starts from a learned potential's guess (PET-MAD or PET-OMat) where that lies near the starting structure, and from the starting structure too where the guess goes far. A few collinear magnetic orders are tried wherever a moment survives, and the relaxation keeps the starting symmetry unless such an order lowers it. All this is at 0 K, for perfectly ordered crystals, without zero-point energy, spin–orbit coupling, a Hubbard U or long-range dispersion forces. VASP gives the energies, forces and stresses, and our own optimiser moves the atoms and the cell, with the stress corrected for the finite cutoff."}, "values": {"volume_Å3_per_atom": 11.69, "density_g_per_cm3": 3.87, "formation_energy_eV_per_atom": -3.3, "band_gap_eV": 3.47, "least_direct_gap_eV": 3.47, "magnetic_order": "antiferromagnetic", "net_spin_moment_μB_per_formula_unit": 0.0, "largest_atomic_spin_moment_μB": 2.41}, "structure": {"cell": {"a": 4.923, "c": 13.366}, "sites": [["Cr", "6b", 0, 0, 0], ["F", "18e", 0.3658, 0, 0.25]], "relaxed_in": "LAK", "starting_structure": "a measured one from the Crystallography Open Database", "before_relaxation": {"space_group": "R-3c", "cell": {"a": 4.986, "c": 13.214}, "sites": [["Cr", "6b", 0, 0, 0], ["F", "18e", 0.3847, 0, 0.25]]}}, "measured": ["Measured at an unlisted temperature: a = 4.986 Å and c = 13.214 Å (Acta Crystallographica B, 2004; COD 2102652). The relaxed volume is 1.4% smaller. In the measured cell, the relaxed fractional coordinates put every atom within 0.10 Å of its measured place."], "notes_on_the_results": {"notes": ["Relaxed CrF₃: space group R-3c, 8 atoms in the primitive cell, 11.69 Å³ per atom, 3.87 g/cm³", "Neighbours: Cr has 6 F at 1.92 Å [CrF₆ octahedron]. F has 2 Cr at 1.92 Å (140° apart). The shortest Cr–Cr distance is 3.61 Å.", "Formation energy: −3.300 eV per atom, from antiferromagnetic bcc Cr (space group Im-3m) and F₂ molecules.", "Magnetism: antiferromagnetic, with no net moment. Spins are opposed in all of the Cr–Cr pairs at 3.61 Å and in none at 4.92 Å. The spins form alternating (001) layers, 2.2 Å apart. The moments within atomic spheres, whose radii are about 0.4 of each atom's shortest bond and so grow with it, are Cr ±2.41 μB.", "This is the lowest state found from seven collinear starts. On the structure relaxed from parallel spins, rougher runs with fewer k-points give the states these energies in meV per Cr, by the share of Cr–Cr pairs that are opposed: this order (all at 3.61 Å and none at 4.92 Å), −9.8; 2/3 at 3.61 Å and 2/3 at 4.92 Å, −5.7; half at 3.61 Å and 2/3 at 4.92 Å, −5.1; half at 3.61 Å and none at 4.92 Å, −3.0; parallel, 0. With the full k-points, and relaxed only where that promised a gain, this state lies 9.7 meV per Cr below parallel spins. Relaxing this order promised next to no gain, so its structure is the one to which the parallel start relaxed. In the rougher runs, another order has nearly this one's energy, and a gap in LAK that is about 0.4 eV narrower. The list leaves out further states, from −2.4 up.", "Band gap (LAK): 3.47 eV, direct, at the zone-boundary point k = (0, 0.5, 1). Here k is in the reciprocal axes of the conventional cell."]}, "run_times": {"this_calculation": ["The learned potential PET-OMat, first guess at the structure, which DFT may not use (8 atoms): 12 s on 4 vCPUs (Intel Xeon).", "VASP, LAK single point, 10 runs: from 55 s (8 atoms, 4×4×4 k-mesh, spin-polarised, light settings) to 4.7 min (16 atoms, 32 k-points, spin-polarised, light settings) on 4 vCPUs (Intel Xeon), summing to 26 min.", "The learned potential PET-OMat, finite-difference Hessian to precondition DFT's relaxation (8 atoms): 13 s on 4 vCPUs (AMD EPYC).", "VASP, LAK relaxation (8 atoms, 4×4×4 k-mesh, spin-polarised, 4 steps): 5.0 min on 4 vCPUs (Intel Xeon).", "VASP, LAK single point with band energies (8 atoms, 6×6×6 k-mesh, bands at 247 k-points, spin-polarised): 13 min on 16 vCPUs (AMD EPYC).", "Together these used 5.6 vCPU-hours."]}}